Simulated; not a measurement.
{"formula": "BaCa2Au2", "space_group": "Cmc2_1", "property": "relaxed structure and formation energy", "method": {"name": "r²SCAN", "program": "our DFT code", "known_error": "On alloys and other crystals with few anions or none in our tests, it missed measured formation enthalpies by 0.05 eV per atom and volumes by 1.5% on average. Its competing phases and elements may have used any of our builds. Put on one zero, their energies agreed within 0.13 meV per atom in nine of ten, but about one magnetic run in fifty ended in another state."}, "notes": ["A learned potential took the relaxation's first steps, and DFT finished it. No distortion of lower symmetry was looked for, except any that an order of spins or orbitals brings, so the crystal may be unstable against one.", "The values with spin–orbit coupling rest on a further run, with no atom moved. All the others leave it out. In our tests on six compounds, our DFT code and VASP differed by 0.01 eV per atom on average in the coupling's effect on the formation energy.", "The hull is built from a list of measured and predicted phases of these elements, in the same method. Most of those were relaxed by a learned potential and then loosely by DFT, which in a few left the potential's cell as it was.", "In our tests the cohesive energies of 22 transition metals missed by 0.4 eV per atom on average, and a compound carries its elements' errors in proportion.", "The states at the Fermi level are averaged over about 0.1 eV.", "A label such as Ca1 counts that element's sites, in the structure's order.", "The formation energy is relative to bcc Ba, fcc Ca and fcc Au.", "Our list of phases has no other structure of this formula, so none was compared."], "structure": {"cell": {"a": 4.383, "b": 14.89, "c": 9.703}, "sites": [["Ba", "4a", 0, 0.0996, 0], ["Ca", "4a", 0, 0.1803, 0.369], ["Ca", "4a", 0, 0.3895, 0.1474], ["Au", "4a", 0, 0.2494, 0.6715], ["Au", "4a", 0, 0.4549, 0.8442]], "relaxed_in": "r²SCAN", "before_relaxation": {"source": "a calculated one from the Alexandria database", "space_group": "Cmc2_1", "cell": {"a": 4.464, "b": 14.891, "c": 9.705}, "sites": [["Ba", "4a", 0, 0.0982, 0], ["Ca", "4a", 0, 0.1825, 0.3734], ["Ca", "4a", 0, 0.3889, 0.1483], ["Au", "4a", 0, 0.2495, 0.6771], ["Au", "4a", 0, 0.452, 0.841]]}}, "values": {"formation_energy_eV_per_atom": -0.672, "energy_above_hull_meV_per_atom": 49, "cohesive_energy_eV_per_atom": 3.28, "band_gap_eV": 0.0, "states_at_fermi_level_per_eV_per_atom": 0.64, "unenhanced_sommerfeld_coefficient_mJ_per_K2_per_mol_of_atoms": 1.51, "density_g_per_cm3": 6.41, "volume_Å3_per_atom": 31.66, "magnetic_order": "none", "formation_energy_with_spin_orbit_eV_per_atom": -0.682, "band_gap_with_spin_orbit_eV": 0.0, "states_at_fermi_level_with_spin_orbit_per_eV_per_atom": 0.6, "dimensions_of_bonding": 3, "is_polar": true, "nearest_neighbours_Å": {"Ca–Au": 2.99, "Ba–Au": 3.43}, "neighbours": {"Ba": "7 Au at 3.43 to 4.08 Å and 7 Ca at 3.78 to 4.14 Å", "Ca1": "5 Au (2 at 2.99, 2 at 3.09 and 1 at 3.11 Å), 3 Ca (2 at 3.63 and 1 at 3.79 Å) and 3 Ba (1 at 3.78 and 2 at 4.14 Å)", "Ca2": "4 Au (1 at 3.00, 2 at 3.02 and 1 at 3.10 Å), 3 Ca (2 at 3.63 and 1 at 3.79 Å) and 4 Ba (2 at 4.07 and 2 at 4.08 Å)", "Au1": "5 Ca (2 at 3.02, 2 at 3.09 and 1 at 3.11 Å), 1 Au at 3.49 Å and 3 Ba (2 at 3.55 and 1 at 3.89 Å)", "Au2": "4 Ca (2 at 2.99, 1 at 3.00 and 1 at 3.10 Å), 4 Ba (2 at 3.43 and 2 at 4.08 Å) and 1 Au at 3.49 Å"}, "lowest_mixture_of_other_formulas": [{"formula": "Ca3Au2", "space_group": "R-3", "share_of_atoms": 0.5, "formation_energy_eV_per_atom": -0.747, "structure_is_by_analogy": true}, {"formula": "Ba2Ca3Au4", "space_group": "P2_1/c", "share_of_atoms": 0.3, "formation_energy_eV_per_atom": -0.783, "structure_is_from": "Alexandria"}, {"formula": "Ba2Au", "space_group": "Fd-3m", "share_of_atoms": 0.2, "formation_energy_eV_per_atom": -0.562, "structure_is_from": "Alexandria"}], "energy_above_that_mixture_meV_per_atom": 49}, "notes_on_the_results": {"notes": ["No lower state came from starting with parallel spins."]}, "run_times": {"relaxation_and_ground_state": ["The learned potential PET-MAD, first guess at the structure, which DFT may not use (10 atoms): 13 s on 4 vCPUs (AMD EPYC).", "Our DFT code, r²SCAN single point, 5 runs (10 atoms): from 17 s (120 k-points, light settings) to 42 s (120 k-points, spin-polarised, light settings) on 4 vCPUs (AMD EPYC), summing to 2.8 min.", "Our DFT code, r²SCAN relaxation (10 atoms, 120 k-points, 6 steps): 15 s on 16 vCPUs (AMD EPYC).", "Our DFT code, r²SCAN single point with band energies (10 atoms, 144 k-points, bands at 166 k-points): 25 s on 16 vCPUs (AMD EPYC).", "Our DFT code, r²SCAN single point with density of states (10 atoms, 81 k-points, 648-point k-mesh for the density of states): 14 s on 16 vCPUs (AMD EPYC).", "Our DFT code, r²SCAN+SOC single point with density of states (10 atoms, 81 k-points, 648-point k-mesh for the density of states): 78 s on 16 vCPUs (AMD EPYC).", "Together these used 47 vCPU-minutes."]}}